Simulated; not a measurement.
{"series": "Ions by the loss of NMe2 from SiMeₙ(NMe2), in the gas", "what_changes": "the number of Me ligands, n", "about": "These values are gathered from the members' own records, and the series may have further members that aren't given here. A pair of members is compared in the methods that have both. The methods disagree on it if two put it in opposite orders, each by more than any stated margin, and it's otherwise too close to tell if one is within that margin. Signs are counted likewise. A percentage is null where the mean size is within the margin. Agreement between methods doesn't show that they're right.", "quantities": [{"quantity": "the threshold at 0 K of dissociative attachment, with the electron on what is lost, in eV", "methods_and_checks": ["A threshold is the least energy that an electron has to bring for the parts at rest, with no barrier or resonance calculated, and a negative one means that the step gives out energy. Single points in PySCF, in a triple-zeta basis with diffuse functions (quadruple zeta for CCSD(T)), on ωB97X-D3(BJ) structures, with a shared spin–orbit shift and, unless the value is vertical, zero-point energy. A member may never have been made. Each ion has the lowest form that any start reached. Other isomers weren't searched for, and may lie lower. Thresholds of attachment aren't checked against measurements."], "members": [{"member": "e⁻ + Si(NMe2) → Si + NMe2⁻", "ωB97M-V": 3.47, "PBE0-D3(BJ)": 3.46, "r²SCAN-D4": 3.4, "B2GP-PLYP-D3(BJ)": 3.47, "CCSD(T)": 3.43}, {"member": "e⁻ + SiMe2(NMe2) → SiMe2 + NMe2⁻", "ωB97M-V": 2.3, "PBE0-D3(BJ)": 2.57, "r²SCAN-D4": 2.58, "B2GP-PLYP-D3(BJ)": 2.5, "CCSD(T)": 2.4}, {"member": "e⁻ + SiMe3(NMe2) → SiMe3 + NMe2⁻", "ωB97M-V": 3.67, "PBE0-D3(BJ)": 3.43, "r²SCAN-D4": 3.3, "B2GP-PLYP-D3(BJ)": 3.58, "CCSD(T)": 3.61}], "agreement": {"margin": 0.05, "all methods": {"on_each_member's_sign": {"agree": 3, "disagree": 0}, "on_each_pair's_order": {"agree": 2, "disagree": 1}}, "PBE0-D3(BJ) against ωB97M-V": {"on_each_member's_sign": {"agree": 3, "disagree": 0}, "on_each_pair's_order": {"agree": 2, "disagree": 0, "too_close_to_tell": 1}, "mean_difference": 0.00667, "mean_absolute_difference_as_percent_of_the_mean_size": 5.5, "mean_absolute_difference_in_changes_between_members_as_percent_of_their_mean_size": 37.2}, "r²SCAN-D4 against ωB97M-V": {"on_each_member's_sign": {"agree": 3, "disagree": 0}, "on_each_pair's_order": {"agree": 2, "disagree": 1}, "mean_difference": -0.0533, "mean_absolute_difference_as_percent_of_the_mean_size": 7.6, "mean_absolute_difference_in_changes_between_members_as_percent_of_their_mean_size": 47.4}, "B2GP-PLYP-D3(BJ) against ωB97M-V": {"on_each_member's_sign": {"agree": 3, "disagree": 0}, "on_each_pair's_order": {"agree": 3, "disagree": 0}, "mean_difference": 0.0367, "mean_absolute_difference_as_percent_of_the_mean_size": 3.1, "mean_absolute_difference_in_changes_between_members_as_percent_of_their_mean_size": 21.2}, "CCSD(T) against ωB97M-V": {"on_each_member's_sign": {"agree": 3, "disagree": 0}, "on_each_pair's_order": {"agree": 3, "disagree": 0}, "mean_difference": 0.0, "mean_absolute_difference_as_percent_of_the_mean_size": 2.1, "mean_absolute_difference_in_changes_between_members_as_percent_of_their_mean_size": 11.7}}}, {"quantity": "the threshold at 0 K of dissociative ionisation, in eV", "methods_and_checks": ["A threshold is the least energy that an electron has to bring for the parts at rest, with no barrier or resonance calculated, and a negative one means that the step gives out energy. Single points in PySCF, in a triple-zeta basis with diffuse functions (quadruple zeta for CCSD(T)), on ωB97X-D3(BJ) structures, with a shared spin–orbit shift and, unless the value is vertical, zero-point energy. A member may never have been made. Each ion has the lowest form that any start reached. Other isomers weren't searched for, and may lie lower. The check that follows covers only the members that are marked as within it. On 16 measured thresholds of dissociative ionisation (of halomethanes, three hydrides and three carbonyls), ωB97M-V is off by a mean of 0.25 eV (2.1%), which passes the limit of 3% that was set beforehand, as do its trends."], "members": [{"member": "e⁻ + Si(NMe2) → Si⁺ + NMe2 + 2 e⁻", "ωB97M-V": 11.83, "PBE0-D3(BJ)": 12.06, "r²SCAN-D4": 12.09, "B2GP-PLYP-D3(BJ)": 11.94, "CCSD(T)": 12.06}, {"member": "e⁻ + SiMe2(NMe2) → SiMe2⁺ + NMe2 + 2 e⁻", "ωB97M-V": 10.51, "PBE0-D3(BJ)": 10.53, "r²SCAN-D4": 10.46, "B2GP-PLYP-D3(BJ)": 10.6, "CCSD(T)": 10.76}, {"member": "e⁻ + SiMe3(NMe2) → SiMe3⁺ + NMe2 + 2 e⁻", "ωB97M-V": 10.18, "PBE0-D3(BJ)": 10.07, "r²SCAN-D4": 9.99, "B2GP-PLYP-D3(BJ)": 10.21, "CCSD(T)": 10.38}], "agreement": {"margin": 0.05, "all methods": {"on_each_member's_sign": {"agree": 3, "disagree": 0}, "on_each_pair's_order": {"agree": 3, "disagree": 0}}, "PBE0-D3(BJ) against ωB97M-V": {"on_each_member's_sign": {"agree": 3, "disagree": 0}, "on_each_pair's_order": {"agree": 3, "disagree": 0}, "mean_difference": 0.0467, "mean_absolute_difference_as_percent_of_the_mean_size": 1.1, "mean_absolute_difference_in_changes_between_members_as_percent_of_their_mean_size": 20.6}, "r²SCAN-D4 against ωB97M-V": {"on_each_member's_sign": {"agree": 3, "disagree": 0}, "on_each_pair's_order": {"agree": 3, "disagree": 0}, "mean_difference": 0.00667, "mean_absolute_difference_as_percent_of_the_mean_size": 1.5, "mean_absolute_difference_in_changes_between_members_as_percent_of_their_mean_size": 27.3}, "B2GP-PLYP-D3(BJ) against ωB97M-V": {"on_each_member's_sign": {"agree": 3, "disagree": 0}, "on_each_pair's_order": {"agree": 3, "disagree": 0}, "mean_difference": 0.0767, "mean_absolute_difference_as_percent_of_the_mean_size": 0.7, "mean_absolute_difference_in_changes_between_members_as_percent_of_their_mean_size": 4.8}, "CCSD(T) against ωB97M-V": {"on_each_member's_sign": {"agree": 3, "disagree": 0}, "on_each_pair's_order": {"agree": 3, "disagree": 0}, "mean_difference": 0.227, "mean_absolute_difference_as_percent_of_the_mean_size": 2.1, "mean_absolute_difference_in_changes_between_members_as_percent_of_their_mean_size": 3.0}}}, {"quantity": "the threshold at 0 K of dissociative attachment, with the electron on what remains, in eV", "methods_and_checks": ["A threshold is the least energy that an electron has to bring for the parts at rest, with no barrier or resonance calculated, and a negative one means that the step gives out energy. Single points in PySCF, in a triple-zeta basis with diffuse functions (quadruple zeta for CCSD(T)), on ωB97X-D3(BJ) structures, with a shared spin–orbit shift and, unless the value is vertical, zero-point energy. A member may never have been made. Each ion has the lowest form that any start reached. Other isomers weren't searched for, and may lie lower. Thresholds of attachment aren't checked against measurements."], "members": [{"member": "e⁻ + Si(NMe2) → Si⁻ + NMe2", "ωB97M-V": 2.66, "PBE0-D3(BJ)": 2.42, "r²SCAN-D4": 2.27, "B2GP-PLYP-D3(BJ)": 2.68, "CCSD(T)": 2.54}, {"member": "e⁻ + SiMe2(NMe2) → SiMe2⁻ + NMe2", "ωB97M-V": 2.45, "PBE0-D3(BJ)": 2.42, "r²SCAN-D4": 2.32, "B2GP-PLYP-D3(BJ)": 2.55, "CCSD(T)": 2.47}, {"member": "e⁻ + SiMe3(NMe2) → SiMe3⁻ + NMe2", "ωB97M-V": 3.21, "PBE0-D3(BJ)": 3.12, "r²SCAN-D4": 3.01, "B2GP-PLYP-D3(BJ)": 3.27, "CCSD(T)": 3.21}], "agreement": {"margin": 0.05, "all methods": {"on_each_member's_sign": {"agree": 3, "disagree": 0}, "on_each_pair's_order": {"agree": 2, "disagree": 0, "too_close_to_tell": 1}}, "PBE0-D3(BJ) against ωB97M-V": {"on_each_member's_sign": {"agree": 3, "disagree": 0}, "on_each_pair's_order": {"agree": 2, "disagree": 0, "too_close_to_tell": 1}, "mean_difference": -0.12, "mean_absolute_difference_as_percent_of_the_mean_size": 4.3, "mean_absolute_difference_in_changes_between_members_as_percent_of_their_mean_size": 27.6}, "r²SCAN-D4 against ωB97M-V": {"on_each_member's_sign": {"agree": 3, "disagree": 0}, "on_each_pair's_order": {"agree": 2, "disagree": 0, "too_close_to_tell": 1}, "mean_difference": -0.24, "mean_absolute_difference_as_percent_of_the_mean_size": 8.7, "mean_absolute_difference_in_changes_between_members_as_percent_of_their_mean_size": 34.2}, "B2GP-PLYP-D3(BJ) against ωB97M-V": {"on_each_member's_sign": {"agree": 3, "disagree": 0}, "on_each_pair's_order": {"agree": 3, "disagree": 0}, "mean_difference": 0.06, "mean_absolute_difference_as_percent_of_the_mean_size": 2.2, "mean_absolute_difference_in_changes_between_members_as_percent_of_their_mean_size": 10.5}, "CCSD(T) against ωB97M-V": {"on_each_member's_sign": {"agree": 3, "disagree": 0}, "on_each_pair's_order": {"agree": 3, "disagree": 0}, "mean_difference": -0.0333, "mean_absolute_difference_as_percent_of_the_mean_size": 1.7, "mean_absolute_difference_in_changes_between_members_as_percent_of_their_mean_size": 18.4}}}]}